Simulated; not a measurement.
{"formula": "K2CrO4", "space_group": "Pnma", "property": "the electronic and static permittivities, Born charges and optical vibrations at Γ", "method": {"name": "the dielectric response, starting from the crystal as relaxed in HSE06", "program": "our DFT code", "run_in": "HSE06", "as_run": ["Our DFT code calculated the response to a field and the vibrations at Γ by perturbation theory in HSE06, for the relaxed crystal. The force constants come from a coarser k-mesh than usual, and are corrected by the change that r²SCAN shows between the two."], "by_quantity": ["birefringence: HSE06, of the electrons alone, at long wavelengths; in size", "refractive index: HSE06, of the electrons alone, at long wavelengths"], "in_general": "Perturbation theory gives the electronic permittivity and, except in most magnets, the Born charges. Where it can't take the ground state's functional, another stands in. Harmonic vibrations give the ions' part. Against measurements, r²SCAN's electronic permittivity was typically 5% off (HSE06's 2%), at worst 31% high or 66% low, and the top frequency 3%. Across 120 crystals, r²SCAN's static permittivity was typically 4% off below 20, and 21% above. Our DFT code gives the electrons' response and force constants. A repeat uses VASP. Our own scripts take slopes where runs give only forces or Berry phases, impose symmetry and sum rules, find the modes, and apply Gonze and Lee's formulas."}, "notes": ["Our DFT code calculated the response to a field and the vibrations at Γ by perturbation theory in HSE06, for the relaxed crystal. The force constants come from a coarser k-mesh than usual, and are corrected by the change that r²SCAN shows between the two."], "caution": "Some of these results are doubtful; see the notes after them.", "structure": {"cell": {"a": 7.684, "b": 5.981, "c": 10.47}, "sites": [["K", "4c", 0.0017, 0.25, 0.2009], ["K", "4c", 0.3327, 0.25, 0.9237], ["Cr", "4c", 0.2753, 0.25, 0.5821], ["O", "4c", 0.1894, 0.25, 0.4392], ["O", "4c", 0.4853, 0.25, 0.572], ["O", "8d", 0.2102, 0.0276, 0.658]], "relaxed_in": "HSE06", "starting_structure": "a measured one from the Crystallography Open Database"}, "values": {"electronic_permittivity": 2.54, "static_permittivity": null, "refractive_index": 1.595, "birefringence": 0.016, "lowest_optical_vibration_at_Γ_in_cm⁻¹": -28, "highest_vibration_at_Γ_without_the_longitudinal_shift_in_cm⁻¹": 992, "highest_vibration_at_Γ_with_the_longitudinal_shift_in_cm⁻¹": 1020}, "notes_on_the_results": {"notes": ["Electronic permittivity ε∞, with the ions held: 2.56 along a, 2.56 along b and 2.51 along c, with a mean of 2.54. Well below the gap and above the vibrations, the mean gives a refractive index of 1.595, and the birefringence is 0.016.", "Born charges in e, as means over directions: K1 +1.31, K2 +1.21 (principal values +1.08, +1.17 and +1.39), Cr +2.94, O1 −1.38 (principal values −2.64, −0.75 and −0.74), O2 −1.32 (principal values −2.75, −0.63 and −0.58), O3 −1.38 (principal values −2.74, −0.72 and −0.68).", "The static permittivity is too unsure to count as a result. A vibration at Γ is imaginary, at 28i cm⁻¹, so in HSE06 the crystal would distort, unless zero-point motion or heat holds it. The ions' response holds only at a minimum. Moving the atoms along the vibration at 28i cm⁻¹ would lower the space group to P2_12_12_1. As calculated, the static permittivity would be 5.89 along a, 10.8 along b and 9.75 along c, with a mean of 8.81.", "Optical vibrations at Γ, without the longitudinal shift, run from 28i to 992 cm⁻¹, and number 81. The lowest one's kinetic energy is 57% O, 32% K and 11% Cr, and the highest one's 69% O and 31% Cr. With the field that a long polar wave brings, the highest frequency in any direction is 1020 cm⁻¹.", "By site, the lowest vibration's kinetic energy is 37% O2, 20% O3, 18% K2, 14% K1 and 11% Cr."], "on_the_method": {"caveats": ["The static permittivity is too unsure to count as a result. A vibration at Γ is imaginary, at 28i cm⁻¹, so in HSE06 the crystal would distort, unless zero-point motion or heat holds it."]}}, "run_times": {"this_calculation": ["Our DFT code, HSE06 DFPT Γ-point phonons with their ground state (28 atoms, 12 k-points): 28 min on 32 vCPUs (AMD EPYC).", "Our DFT code, r²SCAN DFPT Γ-point phonons with their ground state, 2 runs (28 atoms): 8.2 min (24 k-points) and 9.0 min (12 k-points) on 16 vCPUs (AMD EPYC).", "Our DFT code, HSE06 single point (28 atoms, 8 k-points): 88 s on 16 vCPUs (Intel Xeon).", "Our DFT code, HSE06 DFPT permittivity and Born charges with their ground state (28 atoms, 8 k-points): 15 min on 16 vCPUs (AMD EPYC).", "Together these used 24 vCPU-hours."]}}